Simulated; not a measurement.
{"formula": "Sr4IrZn3", "space_group": "Pmm2", "property": "Mössbauer parameters", "of": {"nucleus": "193Ir"}, "method": {"name": "r²SCAN", "program": "dft", "known_error": "These runs use's own PAW data, which differ from the ground state's."}, "notes": ["Spin–orbit coupling is left out, which can move the gradients at and beside Ir. In our tests it moved some heavy elements' by next to nothing, and Bi's in Bi₂Se₃ by over half.", "Where the asymmetry is near 1, the signs and Vzz's axis say little."], "structure": {"cell": {"a": 4.448, "b": 4.578, "c": 11.604}, "sites": [["Sr", "1a", 0, 0, 0], ["Sr", "1b", 0, 0.5, 0.4606], ["Sr", "1c", 0.5, 0, 0.6924], ["Sr", "1d", 0.5, 0.5, 0.1982], ["Ir", "1a", 0, 0, 0.2829], ["Zn", "1b", 0, 0.5, 0.7848], ["Zn", "1c", 0.5, 0, 0.3838], ["Zn", "1d", 0.5, 0.5, 0.8947]], "relaxed_in": "r²SCAN", "starting_structure": "a calculated one from the Alexandria database"}, "values": {"sites": {"Ir": {"isomer_shift_mm_per_s": 1.59, "quadrupole_splitting_mm_per_s": 2.15, "Vzz_1e21_V_per_m2": 12.6, "asymmetry": 0.81, "Vzz_axis": "along b"}}}, "ground_state": {"method": "r²SCAN", "program": "dft", "energy_above_hull_meV_per_atom": 27, "magnetic_order": "none"}, "notes_on_the_results": {"notes": ["The parameters are for atoms at rest. Velocities are for the γ ray of 73 keV. The splitting has the sign of eQVzz, for the ground level's tabulated quadrupole moment Q of +751 mb (Stone, IAEA, INDC(NDS)-0833, 2021).", "By Löwdin's projections in the DFT code, Ir's d orbitals hold 8.45 electrons, and dxy + dx²−y² − (dxz + dyz)/2 − dz² is −0.04, with z along the axis of Vzz. These counts move charge from anions to cations, so they compare only between sites with like neighbours, and to about 0.03 electron. A positive imbalance makes Vzz more positive, but uneven p orbitals, which aren't counted, often outweigh it.", "The isomer shift is against Ir metal, from the density at the nucleus by a straight line that is fitted to the measured shifts of 7 sites. So few sites make the known error itself unsure, and five of them are complex ions, which we calculated in salts of our own choice."]}, "run_times": {"this_property": ["r²SCAN single point with electric field gradients (8 atoms, 1,690 k-points): 4.1 min on 4 vCPUs (Intel Xeon).", "r²SCAN single point with electric field gradients on a coarser k-mesh as a check (8 atoms, 792 k-points): 2.6 min on 4 vCPUs (Intel Xeon).", "r²SCAN single point (8 atoms, 384 k-points): 48 s on 4 vCPUs (AMD EPYC).", "Together these used 30 vCPU-minutes."]}}